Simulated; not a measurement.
{"formula": "MgRhTeO6", "space_group": "P-31c", "property": "relaxed structure and formation energy", "method": {"name": "r²SCAN", "program": "dft", "known_error": "On oxides and halides in our tests, it missed measured formation enthalpies by 0.07 eV per atom and volumes by 1% on average. Its competing phases and elements may have used any of our builds. Put on one zero, their energies agreed within 0.13 meV per atom in nine of ten, but about one magnetic run in fifty ended in another state."}, "notes": ["A learned potential took the relaxation's first steps, and DFT finished it. No distortion of lower symmetry was looked for, except any that an order of spins or orbitals brings, so the crystal may be unstable against one.", "The values with spin–orbit coupling rest on a further run, with no atom moved and the spins started along c. All the others leave it out.", "The hull is built from a list of measured and predicted phases of these elements, in the same method. Most of those were relaxed by a learned potential and then loosely by DFT, which in a few left the potential's cell as it was.", "In our tests the cohesive energies of 22 transition metals missed by 0.4 eV per atom on average, and a compound carries its elements' errors in proportion.", "The states at the Fermi level are averaged over about 0.1 eV.", "The formation energy is relative to hcp Mg, fcc Rh, trigonal Te and O₂ molecules.", "Our list of phases has no other structure of this formula, so none was compared.", "Without a U, r²SCAN can turn an insulating oxide or halide with moments into a metal.", "The magnetic orders were compared without spin–orbit coupling, which is strong on Rh, and can change which is lowest.", "r²SCAN can give a metal moments that are too large, or that the real one lacks, and can choose the wrong order."], "values": {"formation_energy_eV_per_atom": -1.445, "energy_above_hull_meV_per_atom": 57, "cohesive_energy_eV_per_atom": 4.39, "band_gap_eV": 0.0, "states_at_fermi_level_per_eV_per_atom": 0.34, "unenhanced_sommerfeld_coefficient_mJ_per_K2_per_mol_of_atoms": 0.79, "density_g_per_cm3": 5.8, "volume_Å3_per_atom": 11.15, "magnetic_order": "ferromagnetic", "kind_of_order_is_decided_in_this_method": true, "net_moment_μB_per_formula_unit": 1.0, "formation_energy_with_spin_orbit_eV_per_atom": -1.439, "band_gap_with_spin_orbit_eV": 0.0, "states_at_fermi_level_with_spin_orbit_per_eV_per_atom": 0.35, "dimensions_of_bonding": 3, "is_polar": false, "nearest_neighbours_Å": {"Te–O": 1.94, "Rh–O": 1.99, "Mg–O": 2.14}, "neighbours": {"Mg": "6 O at 2.14 Å [MgO₆ octahedron]", "Rh": "6 O at 1.99 Å [RhO₆ octahedron, angles 82 to 95°]", "Te": "6 O at 1.94 Å [TeO₆ octahedron, angles 84 to 94°]", "O": "1 Te at 1.94 Å, 1 Rh at 1.99 Å and 1 Mg at 2.14 Å"}, "shortest_distances_of_other_pairs_Å": {"Mg–Rh": 3.69}, "lowest_mixture_of_other_formulas": [{"formula": "MgTeO4", "space_group": "P2/c", "share_of_atoms": 0.667, "formation_energy_eV_per_atom": -1.775, "structure_is_from": "the Materials Project"}, {"formula": "RhO2", "space_group": "P4_2/mnm", "share_of_atoms": 0.333, "formation_energy_eV_per_atom": -0.956, "structure_is_from": "the Materials Project"}], "energy_above_that_mixture_meV_per_atom": 57}, "structure": {"cell": {"a": 5.1, "c": 8.914}, "sites": [["Mg", "2b", 0, 0, 0], ["Rh", "2c", "1/3", "2/3", 0.25], ["Te", "2d", "2/3", "1/3", 0.25], ["O", "12i", 0.0068, 0.3519, 0.6329]], "relaxed_in": "r²SCAN", "before_relaxation": {"source": "a calculated one from the Alexandria database", "space_group": "P-31c", "cell": {"a": 5.173, "c": 9.051}, "sites": [["Mg", "2b", 0, 0, 0], ["Rh", "2c", "1/3", "2/3", 0.25], ["Te", "2d", "2/3", "1/3", 0.25], ["O", "12i", 0.0061, 0.3523, 0.6326]]}}, "notes_on_the_results": {"notes": ["Through its 6 O, Mg shares corners with 6 Rh and 6 Te. Through its 6 O, Rh shares edges with 3 Te, and corners with 6 Mg. Through its 6 O, Te shares edges with 3 Rh, and corners with 6 Mg."]}, "run_times": {"relaxation_and_ground_state": ["The learned potential PET-MAD, first guess at the structure, which DFT may not use (18 atoms): 20 s on 4 vCPUs (AMD EPYC).", "r²SCAN single point, 3 runs (18 atoms): from 14 s (48 k-points, spin-polarised) to 16 s (144 k-points, spin-polarised, light settings) on 4 vCPUs (AMD EPYC), summing to 44 s.", "r²SCAN single point, 12 runs (spin-polarised): from 8 s (18 atoms, 192 k-points, light settings) to 66 s (72 atoms, 48 k-points, light settings) on 16 vCPUs (AMD EPYC), summing to 4.4 min.", "r²SCAN relaxation, 3 runs (18 atoms, spin-polarised): from 18 s (320 k-points, 6 steps) to 46 s (180 k-points, 9 steps) on 16 vCPUs (AMD EPYC), summing to 95 s.", "r²SCAN single point with band energies, 3 runs (18 atoms, 432 k-points, spin-polarised): from 26 s (bands at 15 k-points) to 60 s (bands at 294 k-points) on 16 vCPUs (AMD EPYC), summing to 1.9 min.", "r²SCAN single point with density of states (18 atoms, 108 k-points, 864-point k-mesh for the density of states, spin-polarised): 25 s on 16 vCPUs (AMD EPYC).", "r²SCAN+SOC single point with density of states (18 atoms, 108 k-points, 864-point k-mesh for the density of states): 4.5 min on 16 vCPUs (AMD EPYC).", "Together these used 3.5 vCPU-hours."]}}